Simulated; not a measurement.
{"formula": "Fe2BP3O12", "space_group": "P6_3/m", "property": "relaxed structure and ground state", "method": {"name": "revPBE", "program": "dft", "in_general": "The crystal is relaxed with density functional theory in a plane-wave PAW code, using revPBE, a GGA functional, with spin. DFT starts from a learned potential's guess (PET-MAD or PET-OMat) where that lies near the starting structure, and from the starting structure too where the guess goes far. A few collinear magnetic orders are tried wherever a moment survives, and the relaxation keeps the starting symmetry unless such an order lowers it. All this is at 0 K, for perfectly ordered crystals, without zero-point energy, spin–orbit coupling, a Hubbard U or long-range dispersion forces."}, "structure": {"cell": {"a": 8.235, "c": 7.613}, "sites": [["Fe", "4f", "1/3", "2/3", 0.0438], ["B", "2a", 0, 0, 0.25], ["P", "6h", 0.3611, 0.0442, 0.25], ["O", "6h", 0.0495, 0.1859, 0.25], ["O", "6h", 0.1282, 0.518, 0.25], ["O", "12i", 0.1612, 0.7237, 0.5818]], "relaxed_in": "revPBE", "starting_structure": "a measured one from the Crystallography Open Database", "before_relaxation": {"space_group": "P6_3/m", "cell": {"a": 8.031, "c": 7.409}, "sites": [["Fe", "4f", "1/3", "2/3", 0.0481], ["B", "2a", 0, 0, 0.25], ["P", "6h", 0.3604, 0.045, 0.25], ["O", "6h", 0.0571, 0.1904, 0.25], ["O", "6h", 0.1263, 0.5214, 0.25], ["O", "12i", 0.1624, 0.7282, 0.5797]]}}, "values": {"volume_Å3_per_atom": 12.42, "density_g_per_cm3": 3.03, "formation_energy_eV_per_atom": -1.827, "band_gap_eV": 1.42, "least_direct_gap_eV": 1.45, "magnetic_order": "antiferromagnetic", "net_spin_moment_μB_per_formula_unit": 0.0, "largest_atomic_spin_moment_μB": 3.79}, "measured": ["Measured at an unlisted temperature: a = 8.031 Å and c = 7.409 Å (Zhang et al., Journal of Solid State Chemistry, 2010; COD 1563586). The relaxed volume is 8.0% larger. In the measured cell, the relaxed fractional coordinates put every atom within 0.06 Å of its measured place."], "notes_on_the_results": {"notes": ["Relaxed Fe₂BP₃O₁₂: space group P6_3/m, 36 atoms in the primitive cell, 12.42 Å³ per atom, 3.03 g/cm³", "Neighbours: Fe has 6 O (3 at 1.95 and 3 at 2.18 Å) [FeO₆ octahedron, uneven bonds, angles 74 to 98°]. B has 3 O at 1.37 Å. P has 4 O (2 at 1.54, 1 at 1.55 and 1 at 1.61 Å). O1 has 1 B at 1.37 Å and 1 P at 1.61 Å (B–O–P 141°). O2 has 1 P at 1.55 Å and 2 Fe at 2.18 Å. O3 has 1 P at 1.54 Å and 1 Fe at 1.95 Å (P–O–Fe 144°). The shortest Fe–Fe distance is 3.14 Å.", "Formation energy: −1.827 eV per atom, from ferromagnetic bcc Fe (space group Im-3m), α-rhombohedral B (space group R-3m), black P (space group Cmce; measured enthalpies usually start from red P or else from white P, which lies higher) and O₂ molecules.", "Magnetism: antiferromagnetic, with no net moment. Spins are opposed in all of the Fe–Fe pairs at 3.14 Å and in all at 4.47 Å. The spins form alternating (111) layers, 1.8 Å apart. The moments within atomic spheres, whose radii are about 0.4 of each atom's shortest bond and so grow with it, are Fe ±3.79, O3 ±0.10 μB.", "This is the lowest state found from 12 collinear starts. On the structure relaxed from parallel spins, rougher runs with fewer k-points give the states these energies in meV per Fe, by the share of Fe–Fe pairs that are opposed: this order (all at 3.13 Å, all at 4.47 Å and none at 4.80 Å), −41; all at 3.13 Å, all at 4.47 Å and 1/3 at 4.80 Å, −35; all at 3.13 Å, all at 4.47 Å and 2/3 at 4.80 Å, −28; none at 3.13 Å, all at 4.47 Å and half at 4.80 Å, −26; parallel, 0. With each relaxed and with the full k-points, this state lies 42 meV per Fe below parallel spins. The list leaves out further states, from −24 up.", "Band gap (revPBE): 1.42 eV, indirect, from a point near k = (0.4, 0.2, 0.4) to Γ. The least direct gap is 1.45 eV, at A. Here k is in the reciprocal axes of the conventional cell."]}, "run_times": {"this_calculation": ["The learned potential PET-OMat, first guess at the structure, which DFT may not use (36 atoms): 12 s on 4 vCPUs (AMD EPYC).", "revPBE single point, 7 runs (36 atoms): from 15 s (36 k-points, light settings) to 45 s (36 k-points, spin-polarised, light settings) on 4 vCPUs (AMD EPYC), summing to 3.6 min.", "revPBE single point, 10 runs (spin-polarised): from 8 s (36 atoms, 5×5×5 k-mesh) to 37 s (36 atoms, 4×4×4 k-mesh, light settings) on 16 vCPUs, summing to 4.3 min.", "revPBE relaxation, 2 runs (36 atoms, spin-polarised): 12 s (3×3×3 k-mesh, 5 steps) and 26 s (4×4×4 k-mesh, 8 steps) on 16 vCPUs (AMD EPYC).", "revPBE single point with band energies, 2 runs (36 atoms, 5×5×5 k-mesh, spin-polarised): 24 s (bands at 52 k-points) and 37 s (bands at 40 k-points) on 16 vCPUs.", "Together these used 1.8 vCPU-hours."]}}